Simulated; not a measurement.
{"material": "Ba(110) on Al-ended Ti₂AlN(0001) (211 MAX structure)", "family": "metal films on conducting carbides and nitrides", "design": {"metal": "Ba(110)", "substrate": "Ti2AlN(0001):Al"}, "interface": "Ba(110) on Al-ended Ti₂AlN(0001) (211 MAX structure)", "metal_structure": "bcc", "model": "A clean film on a clean face, at 0 K. It is strained to a common cell with at least six of its atoms to a layer, and never to a smaller one or a multiple of that, even where the two lattices match, so it usually meets the face at many different sites. The work of adhesion is the work to part them, or twice the metal's surface energy if that is less. The contact angle follows from it by the Young–Dupré equation.", "method": "r²SCAN+rVV10 with PAW at 450 eV, in the DFT code. The learned potential PET-MAD searched for the face's reconstruction and the film's placing, and DFT relaxed the lowest that it found, with the ceramic's lower half held and the film's outer layers rigid. There is no dipole correction. Each material's crystal and surface energy, and an insulator's band edges, were calculated once beforehand, and aren't among this design's timed runs.", "check_against_measurements": {"summary": "The work of adhesion was compared with published wetting, mostly read at second hand (Samsonov 1980, Xiao 1996, Nicholas 1998, Frage 2002, and others). Nearly all is of liquid drops, whose works were divided by 0.78, the median ratio of the liquids' measured tensions to the calculated surface energies. Only six pairs on these crystals were scored, too few for a verdict. Changes between Ag, Cu, Co and Ni on TiN were 0.89 J/m² off, against 1.68 for predicting none. The one change of substrate was 2.7 J/m² off, against a single doubtful angle for Co on ZrN, so the least change is supported only for a change of metal. On TiN and TiC, Ag, Cu, Co and Sn came out 0.5 to 1.2 J/m² too high. Pairs that reacted in the laboratory or were disputed were left out, though some are allowed here, such as Co on TiC. The angle was not scored, and the height is unchecked. Those six are all on the rock salt structure. Two that were found later, Cu on Mo₂C and Ag on Ti₂SnC, were missed by 0.1 and 0.2 J/m². The second was calculated to wet fully, so its value is just twice silver's surface energy. The other structures are unchecked, as are films of Sb, Bi and compounds.", "properties": {"work of adhesion": {"bar": "missed, with an error in a change of 1.30 J/m² where at most 0.45 was allowed, on 4 independent changes where 8 were needed", "least_change_taken_as_resolved": "1.5 J/m²"}}}, "known_limit": "The work to part is the strained film's, while the metal's surface energy is the unstrained one. The contact angle, the cap on the work of adhesion and any interface energy therefore mix the two, and may be biased where the strain changes the film's area by over 5%, as it does in this cell. The size of that bias wasn't calculated.", "warnings": ["This face's ending names its highest atoms, or an ionic crystal's highest cation, which needn't make up its whole outer plane."], "work_of_adhesion_J_per_m2": 0.8, "work_to_part_J_per_m2": 1.51, "work_to_part_before_sides_relax_J_per_m2": 1.66, "work_to_part_by_PET_MAD_J_per_m2": 1.35, "given_back_as_sides_relax_J_per_m2": {"film": 0.03, "ceramic": 0.12}, "contact_angle_degrees": 0, "metal_surface_energy_J_per_m2": 0.4, "ceramic_surface_energy_mean_of_both_faces_J_per_m2": 2.55, "first_layer_above_highest_ceramic_atom_angstrom": 2.82, "first_layer_to_nearest_ceramic_atom": {"Ba–Al": {"least_angstrom": 3.19, "mean_angstrom": 3.29, "film_atoms": 6, "film_atoms_near_the_least": 6, "near_means_within_angstrom": 0.35}, "Ba–Ti": {"least_angstrom": 5.21, "mean_angstrom": 5.3, "film_atoms": 6, "film_atoms_near_the_least": 6, "near_means_within_angstrom": 0.35}, "Ba–N": {"least_angstrom": 6.34, "mean_angstrom": 6.47, "film_atoms": 6, "film_atoms_near_the_least": 6, "near_means_within_angstrom": 0.35}}, "in_the_top_angstrom_of_a_cell_of_the_bare_face": "1 Al", "area_angstrom2": 99.4, "film_principal_strains": [-0.0005, -0.066], "angle_as_laid_between_film_shortest_in_plane_bond_and_face_shortest_repeat_degrees": 12.2, "k_mesh": [3, 2, 1], "crystals": ["Ti₂AlN is indexed in P63/mmc, with a = 2.971 Å, c = 13.601 Å, as DFT relaxed it. It started from the Materials Project's entry mp-4978, which PET-MAD relaxed first."], "structure_relaxed_by_PET_MAD": {"cell_angstrom": [[5.942, 5.146, 0.0], [-10.398, 7.719, 0.0], [0.0, 0.0, 36.081]], "elements": ["Al", "Al", "Al", "Al", "Al", "Al", "Al", "Al", "Al", "Al", "Al", "Al", "Al", "Ti", "Ti", "Ti", "Ti", "Ti", "Ti", "Ti", "Ti", "Ti", "Ti", "Ti", "Ti", "Ti", "N", "N", "N", "N", "N", "N", "N", "N", "N", "N", "N", "N", "N", "Ti", "Ti", "Ti", "Ti", "Ti", "Ti", "Ti", "Ti", "Ti", "Ti", "Ti", "Ti", "Ti", "Al", "Al", "Al", "Al", "Al", "Al", "Al", "Al", "Al", "Al", "Al", "Al", "Al", "Ti", "Ti", "Ti", "Ti", "Ti", "Ti", "Ti", "Ti", "Ti", "Ti", "Ti", "Ti", "Ti", "N", "N", "N", "N", "N", "N", "N", "N", "N", "N", "N", "N", "N", "Ti", "Ti", "Ti", "Ti", "Ti", "Ti", "Ti", "Ti", "Ti", "Ti", "Ti", "Ti", "Ti", "Ba", "Ba", "Ba", "Ba", "Ba", "Ba", "Ba", "Ba", "Ba", "Ba", "Ba", "Ba", "Ba", "Ba", "Ba", "Ba", "Ba", "Ba", "Ba", "Ba", "Ba", "Ba", "Ba", "Ba"], "positions_angstrom": [[-7.561, 6.029, 16.905], [-6.04, 8.525, 16.878], [0.051, 8.534, 16.883], [-4.375, 6.113, 16.864], [-2.838, 8.523, 16.898], [-3.012, 3.53, 16.77], [-1.478, 5.938, 16.69], [4.451, 5.962, 16.945], [-0.001, 3.438, 16.991], [1.487, 6.013, 16.976], [-4.5, 11.157, 16.925], [-8.893, 8.683, 16.707], [3.035, 3.346, 16.72], [-5.953, 6.859, 14.612], [-4.457, 9.426, 14.666], [-4.455, 4.307, 14.597], [-2.963, 6.864, 14.584], [-1.479, 9.435, 14.611], [-1.48, 4.277, 14.576], [0.016, 6.862, 14.61], [-0.016, 1.727, 14.598], [1.475, 4.28, 14.635], [2.963, 6.858, 14.631], [-8.924, 6.863, 14.61], [-7.422, 9.422, 14.551], [4.462, 4.291, 14.594], [-7.432, 7.71, 13.418], [-5.935, 10.292, 13.43], [-5.944, 5.149, 13.434], [-4.461, 7.722, 13.444], [-2.975, 10.288, 13.451], [-2.967, 5.148, 13.415], [-1.48, 7.72, 13.429], [-1.496, 2.568, 13.426], [0.002, 5.148, 13.43], [1.49, 7.724, 13.436], [-0.0, 0.003, 13.43], [1.482, 2.573, 13.421], [2.965, 5.142, 13.445], [-7.431, 5.998, 12.269], [-5.934, 8.573, 12.266], [-0.0, 8.576, 12.268], [-4.461, 6.006, 12.264], [-2.976, 8.58, 12.274], [-2.975, 3.425, 12.262], [-1.481, 6.006, 12.258], [4.45, 6.0, 12.269], [0.001, 3.429, 12.264], [1.488, 5.999, 12.275], [-4.455, 11.139, 12.273], [-8.92, 8.57, 12.257], [2.968, 3.434, 12.262], [-5.942, 6.861, 10.035], [-4.456, 9.434, 10.035], [-4.456, 4.288, 10.035], [-2.971, 6.861, 10.035], [-1.485, 9.434, 10.035], [-1.485, 4.288, 10.035], [0.0, 6.861, 10.035], [0.0, 1.715, 10.035], [1.486, 4.288, 10.035], [2.971, 6.861, 10.035], [-8.913, 6.861, 10.035], [-7.427, 9.434, 10.035], [4.456, 4.288, 10.035], [-7.429, 6.005, 7.791], [-5.944, 8.578, 7.791], [-0.002, 8.578, 7.791], [-4.458, 6.005, 7.791], [-2.973, 8.578, 7.791], [-2.973, 3.432, 7.791], [-1.487, 6.005, 7.791], [4.454, 6.005, 7.791], [-0.002, 3.432, 7.791], [1.484, 6.005, 7.791], [-4.458, 11.151, 7.791], [-8.915, 8.578, 7.791], [2.969, 3.432, 7.791], [-7.43, 7.721, 6.629], [-5.944, 10.294, 6.629], [-5.944, 5.148, 6.629], [-4.459, 7.721, 6.629], [-2.973, 10.294, 6.629], [-2.973, 5.148, 6.629], [-1.488, 7.721, 6.629], [-1.488, 2.575, 6.629], [-0.002, 5.148, 6.629], [1.483, 7.721, 6.629], [-0.002, 0.002, 6.629], [1.483, 2.575, 6.629], [2.969, 5.148, 6.629], [-5.944, 6.863, 5.5], [-4.458, 9.436, 5.5], [-4.458, 4.29, 5.5], [-2.973, 6.863, 5.5], [-1.487, 9.436, 5.5], [-1.487, 4.29, 5.5], [-0.002, 6.863, 5.5], [-0.002, 1.717, 5.5], [1.484, 4.29, 5.5], [2.969, 6.863, 5.5], [-8.915, 6.863, 5.5], [-7.429, 9.436, 5.5], [4.454, 4.29, 5.5], [3.578, 7.821, 19.793], [8.39, 9.215, 19.766], [0.076, 10.413, 19.758], [4.855, 11.7, 19.752], [-3.353, 13.056, 19.754], [1.456, 14.33, 19.809], [5.97, 8.498, 23.437], [4.735, 4.636, 23.465], [2.501, 11.065, 23.445], [1.256, 7.203, 23.453], [-0.968, 13.641, 23.448], [-2.195, 9.784, 23.484], [3.62, 7.829, 27.039], [8.324, 9.116, 27.039], [0.153, 10.402, 27.039], [4.857, 11.688, 27.039], [-3.313, 12.975, 27.039], [1.391, 14.261, 27.039], [5.972, 8.472, 30.581], [4.734, 4.613, 30.581], [2.505, 11.045, 30.581], [1.268, 7.186, 30.581], [-0.961, 13.618, 30.581], [-2.198, 9.759, 30.581]]}, "structure_relaxed_by_DFT": {"cell_angstrom": [[5.942, 5.146, 0.0], [-10.398, 7.719, 0.0], [0.0, 0.0, 36.081]], "elements": ["Al", "Al", "Al", "Al", "Al", "Al", "Al", "Al", "Al", "Al", "Al", "Al", "Al", "Ti", "Ti", "Ti", "Ti", "Ti", "Ti", "Ti", "Ti", "Ti", "Ti", "Ti", "Ti", "Ti", "N", "N", "N", "N", "N", "N", "N", "N", "N", "N", "N", "N", "N", "Ti", "Ti", "Ti", "Ti", "Ti", "Ti", "Ti", "Ti", "Ti", "Ti", "Ti", "Ti", "Ti", "Al", "Al", "Al", "Al", "Al", "Al", "Al", "Al", "Al", "Al", "Al", "Al", "Al", "Ti", "Ti", "Ti", "Ti", "Ti", "Ti", "Ti", "Ti", "Ti", "Ti", "Ti", "Ti", "Ti", "N", "N", "N", "N", "N", "N", "N", "N", "N", "N", "N", "N", "N", "Ti", "Ti", "Ti", "Ti", "Ti", "Ti", "Ti", "Ti", "Ti", "Ti", "Ti", "Ti", "Ti", "Ba", "Ba", "Ba", "Ba", "Ba", "Ba", "Ba", "Ba", "Ba", "Ba", "Ba", "Ba", "Ba", "Ba", "Ba", "Ba", "Ba", "Ba", "Ba", "Ba", "Ba", "Ba", "Ba", "Ba"], "positions_angstrom": [[-7.638, 6.046, 16.91], [-6.076, 8.527, 16.896], [0.059, 8.493, 16.867], [-4.311, 6.154, 16.882], [-2.809, 8.519, 16.882], [-2.996, 3.573, 16.757], [-1.46, 5.936, 16.657], [4.439, 5.951, 16.935], [-0.0, 3.451, 16.981], [1.498, 6.018, 16.979], [-4.535, 11.145, 16.926], [-8.899, 8.714, 16.684], [3.025, 3.316, 16.683], [-5.953, 6.859, 14.618], [-4.459, 9.428, 14.67], [-4.457, 4.307, 14.59], [-2.96, 6.863, 14.562], [-1.48, 9.443, 14.6], [-1.479, 4.283, 14.542], [0.013, 6.863, 14.587], [-0.021, 1.726, 14.577], [1.475, 4.289, 14.619], [2.965, 6.87, 14.624], [-8.933, 6.868, 14.607], [-7.427, 9.421, 14.522], [4.453, 4.29, 14.575], [-7.433, 7.702, 13.422], [-5.929, 10.29, 13.43], [-5.946, 5.154, 13.44], [-4.463, 7.724, 13.445], [-2.98, 10.289, 13.452], [-2.968, 5.149, 13.411], [-1.475, 7.728, 13.424], [-1.499, 2.567, 13.415], [0.008, 5.149, 13.416], [1.49, 7.728, 13.432], [-0.006, 0.006, 13.427], [1.477, 2.579, 13.416], [2.963, 5.15, 13.439], [-7.43, 6.002, 12.268], [-5.933, 8.575, 12.26], [0.002, 8.585, 12.263], [-4.464, 6.009, 12.26], [-2.979, 8.584, 12.268], [-2.974, 3.432, 12.25], [-1.481, 6.015, 12.245], [4.45, 6.004, 12.26], [0.003, 3.432, 12.248], [1.492, 6.006, 12.263], [-4.455, 11.143, 12.268], [-8.919, 8.572, 12.249], [2.968, 3.436, 12.252], [-5.942, 6.861, 10.035], [-4.456, 9.434, 10.035], [-4.456, 4.288, 10.035], [-2.971, 6.861, 10.035], [-1.485, 9.434, 10.035], [-1.485, 4.288, 10.035], [0.0, 6.861, 10.035], [0.0, 1.715, 10.035], [1.486, 4.288, 10.035], [2.971, 6.861, 10.035], [-8.913, 6.861, 10.035], [-7.427, 9.434, 10.035], [4.456, 4.288, 10.035], [-7.429, 6.005, 7.791], [-5.944, 8.578, 7.791], [-0.002, 8.578, 7.791], [-4.458, 6.005, 7.791], [-2.973, 8.578, 7.791], [-2.973, 3.432, 7.791], [-1.487, 6.005, 7.791], [4.454, 6.005, 7.791], [-0.002, 3.432, 7.791], [1.484, 6.005, 7.791], [-4.458, 11.151, 7.791], [-8.915, 8.578, 7.791], [2.969, 3.432, 7.791], [-7.43, 7.721, 6.629], [-5.944, 10.294, 6.629], [-5.944, 5.148, 6.629], [-4.459, 7.721, 6.629], [-2.973, 10.294, 6.629], [-2.973, 5.148, 6.629], [-1.488, 7.721, 6.629], [-1.488, 2.575, 6.629], [-0.002, 5.148, 6.629], [1.483, 7.721, 6.629], [-0.002, 0.002, 6.629], [1.483, 2.575, 6.629], [2.969, 5.148, 6.629], [-5.944, 6.863, 5.5], [-4.458, 9.436, 5.5], [-4.458, 4.29, 5.5], [-2.973, 6.863, 5.5], [-1.487, 9.436, 5.5], [-1.487, 4.29, 5.5], [-0.002, 6.863, 5.5], [-0.002, 1.717, 5.5], [1.484, 4.29, 5.5], [2.969, 6.863, 5.5], [-8.915, 6.863, 5.5], [-7.429, 9.436, 5.5], [4.454, 4.29, 5.5], [3.455, 7.775, 19.835], [8.506, 9.184, 19.775], [0.015, 10.381, 19.78], [4.893, 11.608, 19.773], [-3.362, 13.074, 19.775], [1.526, 14.283, 19.875], [5.972, 8.479, 23.48], [4.73, 4.614, 23.548], [2.499, 11.06, 23.513], [1.26, 7.193, 23.545], [-0.967, 13.618, 23.524], [-2.186, 9.772, 23.586], [3.619, 7.835, 27.093], [8.323, 9.122, 27.093], [0.153, 10.408, 27.093], [4.857, 11.695, 27.093], [-3.313, 12.981, 27.093], [1.39, 14.268, 27.093], [5.971, 8.478, 30.635], [4.733, 4.619, 30.635], [2.505, 11.051, 30.635], [1.267, 7.192, 30.635], [-0.961, 13.624, 30.635], [-2.199, 9.765, 30.635]]}, "work_of_adhesion_is_capped": "The calculated work to part is larger than the metal's own work of cohesion, so the work of adhesion is the latter. The work to part is the interface's, and a margin of under about 0.1 J/m² doesn't settle which would break first.", "run_times": ["search of a film's placings with PET-MAD (128 atoms): 68 s on 16 vCPUs (Intel Xeon).", "r²SCAN+rVV10 relaxation of a slab, 5 runs (24 to 128 atoms): 32 to 329 s each on 16 vCPUs (AMD EPYC, Intel Xeon)."]}